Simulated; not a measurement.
{"formula": "Bi3(O2)(PO4)3", "space_group": "C2", "property": "band gap and magnetic moments under pressure", "method": {"name": "r²SCAN, from cells of slightly less and more volume with the shape and atoms relaxed, at 0 K", "program": "dft", "known_error": "In our tests of r²SCAN on nine mostly stiff crystals without moments, the gap's dE/d ln V was on average 1.0 eV from the measured one and its dE/dP 7 meV per GPa, though a soft crystal's error per GPa can be many times that, and those tests say nothing of a magnet's slopes."}, "notes": ["The slopes leave out spin–orbit coupling, which can change them.", "The remaining notes are on the crystal's structure and ground state.", "Where the moments lie on non-metals, the gap in r²SCAN can be far narrower than a hybrid functional's.", "r²SCAN can choose the wrong magnetic order, or give one to a crystal that really has none."], "caution": "Some of these results are doubtful; see the notes after them.", "values": {"gap_slope_with_pressure_meV_per_GPa": -26.0, "gap_slope_with_log_volume_eV": 1.73, "least_direct_gap_slope_with_log_volume_eV": 3.66, "log_moment_slope_with_log_volume": -0.01, "hydrostatic_bulk_modulus_GPa": 66.4}, "structure": {"cell": {"a": 12.227, "b": 7.071, "c": 6.471, "beta": 90.53}, "sites": [["Bi", "2a", 0, 0, 0], ["Bi", "4c", 0.2444, 0.7321, 0.333], ["P", "2b", 0, 0.042, 0.5], ["P", "4c", 0.2217, 0.709, 0.8316], ["O", "4c", 0.0154, 0.4436, 0.0888], ["O", "4c", 0.0607, 0.9203, 0.3398], ["O", "4c", 0.0796, 0.1653, 0.6275], ["O", "4c", 0.1214, 0.7712, 0.9569], ["O", "4c", 0.1879, 0.1747, 0.0052], ["O", "4c", 0.1974, 0.529, 0.7042], ["O", "4c", 0.2453, 0.3597, 0.3286]], "relaxed_in": "r²SCAN", "starting_structure": "a calculated one from the Alexandria database"}, "ground_state": {"method": "r²SCAN", "program": "dft", "energy_above_hull_meV_per_atom": 17, "band_gap_eV": 3.0, "band_gap_with_spin_orbit_eV": 2.99, "magnetic_order": "ferromagnetic", "kind_of_order_is_decided_in_this_method": false}, "notes_on_the_results": {"notes": ["With 2% less and more volume (steps of 0.02 in ln V), and the shape and atoms relaxed, in the same magnetic order, the pressure changes by +1.42 and −1.24 GPa, which is a bulk modulus of 66.4 GPa. Each 1% of volume changes a by 0.39%, b by 0.39% and c by 0.23%, and the angles too.", "The r²SCAN gap changes by −38 meV when squeezed and by +31 meV when stretched, so dE/d ln V is 1.73 eV and dE/dP is −26.0 meV per GPa.", "The least direct gap changes by −79 meV when squeezed and by +67 meV when stretched, so its dE/d ln V is 3.66 eV and its dE/dP is −55.1 meV per GPa.", "The integral of the spin density's size, which is 0.10 μB per atom, changes by +0.01% when squeezed and by −0.01% when stretched, so d ln m/d ln V is −0.01. The net moment doesn't change.", "Its elastic constants didn't settle whether the structure is mechanically stable, and these results are for it with its symmetry kept.", "The remaining notes are on the crystal's structure and ground state.", "Learned potentials relaxed some other structures of this formula and put them higher, and DFT didn't calculate them, so one may still be lower.", "The magnetic order is undecided, since the lowest states are too close to rank with confidence."]}, "run_times": {"this_property": ["r²SCAN relaxation in a fixed cell, 9 runs (20 atoms, 126 k-points, spin-polarised): from 25 s (1 step) to 2.2 min (7 steps) on 16 vCPUs (AMD EPYC), summing to 8.9 min.", "r²SCAN single point with band energies, 3 runs (20 atoms, 126 k-points, bands at 54 k-points, spin-polarised): 30 to 36 s each on 16 vCPUs (AMD EPYC), summing to 99 s.", "Together these used 2.8 vCPU-hours."]}}